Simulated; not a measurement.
{"formula": "La3CoNi", "space_group": "C2/m", "property": "electric field gradients and quadrupole couplings", "method": {"name": "r²SCAN", "program": "our DFT code", "known_error": "In our tests on 74 crystals, none a known magnet or with a U, 83 quadrupole couplings lay typically 10% from the measured ones, but small ones can be far off, and in four salts with nearly degenerate d orbitals Fe's Mössbauer splittings were mostly 1.6 to 3 times too large."}, "notes": ["The gradients are for atoms at rest. Vzz is the tensor's principal value of largest size. A coupling is the size of eQVzz/h, for the isotope's tabulated quadrupole moment Q (Stone, IAEA, INDC(NDS)-0833, 2021). A site's number counts its element's sites in the structure's order.", "The gradient at Ni is less sure than the known error says. In our repeats of gradients over 0.3 × 10²¹ V/m² that passed our other checks, our DFT code's and VASP's sizes differed by over a quarter at 17 of 48 sites of Ni and 12 of 44 of Ir, against 4% of all others.", "At La1, La2, La3 and Ni, a coarser mesh of k-points may change the gradient by up to a quarter, or by 0.04 × 10²¹ V/m² where it is small.", "The gradients are those of the magnetic state, whose order, uneven filling of the orbitals or slight distortion can give a site a gradient or an asymmetry that the structure's symmetry forbids. Where it makes a site's atoms differ, the largest is given. An NQR line leaves out the hyperfine field of that order, which would split it.", "The remaining notes are on the crystal's structure and ground state.", "r²SCAN puts the magnetic metals Cr, Fe and Co too low in energy beside many of their compounds, so one that has been made can seem unstable, most of all where that element is among its competing phases."], "caution": "The crystal's structure or ground state is in some doubt; see the notes after the results.", "structure": {"cell": {"a": 14.025, "b": 3.802, "c": 10.411, "beta": 112.7}, "sites": [["La", "4i", 0.1172, 0, 0.1811], ["La", "4i", 0.3608, 0, 0.1438], ["La", "4i", 0.3697, 0, 0.4967], ["Co", "4i", 0.2464, 0, 0.7169], ["Ni", "4i", 0.0349, 0, 0.6454]], "relaxed_in": "r²SCAN", "starting_structure": "a guess, made by putting other elements into another crystal's structure, and relaxing or resizing it with learned potentials"}, "values": {"sites": {"La1": {"Vzz_1e21_V_per_m2": -8.2, "asymmetry": 0.17, "isotope": "139La", "quadrupole_coupling_size_MHz": 40.8, "highest_NQR_line_MHz": 8.72}, "La2": {"Vzz_1e21_V_per_m2": 4.14, "asymmetry": 0.71, "isotope": "139La", "quadrupole_coupling_size_MHz": 20.6, "highest_NQR_line_MHz": 4.18}, "La3": {"Vzz_1e21_V_per_m2": 1.25, "asymmetry": 0.72, "isotope": "139La", "quadrupole_coupling_size_MHz": 6.25, "highest_NQR_line_MHz": 1.26}, "Co": {"Vzz_1e21_V_per_m2": -5.29, "asymmetry": 0.59, "Vzz_axis": "at 76° to its shortest bond (to La)", "isotope": "59Co", "quadrupole_coupling_size_MHz": 53.7, "highest_NQR_line_MHz": 11.1}, "Ni": {"Vzz_1e21_V_per_m2": 4.53, "asymmetry": 0.8, "isotope": "61Ni", "quadrupole_coupling_size_MHz": 17.7, "highest_NQR_line_MHz": 9.76}}}, "ground_state": {"method": "r²SCAN", "program": "our DFT code", "energy_above_hull_meV_per_atom": 71, "magnetic_order": "ferromagnetic", "kind_of_order_is_decided_in_this_method": false}, "notes_on_the_results": {"notes": ["By Löwdin's projections, Co's d orbitals hold 7.99 electrons, and dxy + dx²−y² − (dxz + dyz)/2 − dz² is +0.03, with z along the axis of Vzz. These counts move charge from anions to cations, so they compare only between sites with like neighbours, and to about 0.03 electron. A positive imbalance makes Vzz more positive, but uneven p orbitals, which aren't counted, often outweigh it.", "The remaining notes are on the crystal's structure and ground state.", "The magnetic order is undecided, since the lowest states are too close to rank with confidence. DFT often gives a metal weak moments that the real one lacks, so this one's may not be real."]}, "run_times": {"this_property": ["Our DFT code, r²SCAN single point with electric field gradients, 2 runs (10 atoms, spin-polarised): 2.5 min (735 k-points) and 5.8 min (1,701 k-points) on 16 vCPUs (AMD EPYC).", "Our DFT code, r²SCAN single point (10 atoms, 432 k-points, spin-polarised): 2.2 min on 16 vCPUs (AMD EPYC).", "Together these used 2.8 vCPU-hours."]}}